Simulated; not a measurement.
{"formula": "MgInAs", "space_group": "R-3m", "property": "optical response and colour of a metal", "method": {"name": "r²SCAN+rVV10", "program": "dft", "known_error": "In our tests on 21 metals, its reflectance near 633 nm missed the measured one by 4 percentage points in the median, but by 19 to 28 in copper, TiN and AuAl₂, and in an earlier test by 38 in VN."}, "notes": ["The spectrum is that of independent particles, without local fields or spin–orbit coupling. The free electrons' damping isn't calculated, but taken as 0.1 eV. The transitions between bands are smeared by 0.1 eV, and their lifetimes, which would smooth peaks and dips, are left out.", "A reflectance is a flat surface's at normal incidence, and the colour is that of its mirror reflection in daylight. They and ε are means over polarisations. The film is free-standing and has that mean ε, and the sunlight is AM1.5G. The sphere is far smaller than the wavelength, and a value for a range is a mean over photon energy.", "The lowest plasmon is taken as the first energy at which ε₁ rises through zero with an ε₂ under 2, or under 5 if that zero is sharp. The strongest peak of energy loss can lie far higher."], "values": {"unscreened_plasma_energy_of_free_electrons_eV": 2.46, "least_unscreened_plasma_energy_over_polarisations_eV": 2.14, "polarisation_of_plasmon_and_onset": "across c", "lowest_plasmon_eV": 0.63, "interband_onset_eV": 1.07, "width_of_clear_window_above_plasmon_eV": 0.44, "reflectance_percent": {"450 nm": 51, "550 nm": 52, "633 nm": 49, "650 nm": 50}, "permittivity_at_633_nm": {"ε1": 16, "ε2": 21}, "interband_ε2": {"0.5 eV": 0.03, "0.75 eV": 0.05, "1 eV": 0.87, "1.25 eV": 9.0, "1.5 eV": 12, "2 eV": 21, "3 eV": 16, "5 eV": 7.7}, "colour_CIELAB": {"L*": 77, "a*": -3, "b*": 0, "C*": 3}, "sunlight_absorbed_by_an_opaque_piece_percent": 53, "daylight_through_a_10_nm_film_percent": 17, "width_of_hyperbolic_range_eV": 0.09, "absorption_of_a_small_sphere_in_water_um2_per_um3": {"400 to 700 nm": 9.9, "700 to 1350 nm": 1.7}, "mean_interband_ε2_from_800_to_2500_nm": 4.3}, "structure": {"cell": {"a": 4.296, "c": 28.191}, "sites": [["Mg", "6c", 0, 0, 0.1324], ["In", "6c", 0, 0, 0.3726], ["As", "6c", 0, 0, 0.2299]], "relaxed_in": "r²SCAN+rVV10", "starting_structure": "a calculated one from the Alexandria database"}, "ground_state": {"method": "r²SCAN+rVV10", "program": "dft", "energy_above_hull_meV_per_atom": 134, "magnetic_order": "none"}, "notes_on_the_results": {"notes": ["The free electrons' plasma energy is 2.46 eV (2.6 across c and 2.1 along c). The plasmon is given for light polarised across c, where the crystal conducts best. With the transitions between bands, the lowest plasmon lies at 0.63 eV, where that polarisation's ε₁ rises through zero and ε₂, with the free electrons' part, is 2.6. With such a loss a zero counts only if its width is under a fifth of its energy, and this one's width is 0.09 eV, which depends on the assumed damping. By axis, the lowest plasmons are: 0.63 eV across c and none under 8 eV (a zero at 0.43 eV is too damped) along c.", "Up to 8 eV, the mean ε₂ of the transitions between bands has a local peak of 27 at 2.3 eV. For light polarised across c, the ε₂ of the transitions between bands first reaches 1 at 1.07 eV. It stays under 1 from the plasmon up to 1.07 eV, which is a clear window of 0.44 eV.", "At 633 nm, depending on the polarisation, it reflects 48% across c and 53% along c, a contrast of 5 points.", "Between 0.5 and 5 eV, a small sphere of it in water absorbs with its most prominent peak at 0.58 eV, where its cross-section for each volume is 12 μm² per μm³ and ε is −3.1 + 3.4i for the polarisation that absorbs most. By 5 eV that cross-section has risen further, to 71. The sphere's plasmon needs ε₁ near −3.5 and a small ε₂.", "From 0.48 eV to 0.57 eV the crystal is hyperbolic: ε₁ is negative for one polarisation and positive for another, and in both larger in size than ε₂. The loss matters least at 0.51 eV, where ε is −8.9 + 4.9i across c and 6.8 + 3.4i along c. Its lower end is set by the positive ε₁, and just beyond it ε is 3.6 + 4.3i along c. Its upper end is set by the negative ε₁, and just beyond it ε is −3.1 + 3.4i across c."]}, "run_times": {"this_property": ["r²SCAN+rVV10 single point with independent-particle optics (6 atoms, 400 k-points, 82 bands, k·p interpolation between the k-points): 83 s on 4 vCPUs (Intel Xeon)."]}}